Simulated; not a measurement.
{"formula": "TlBeCl3", "space_group": "C2/m", "property": "Bader charges", "method": {"name": "r²SCAN+rVV10, with Bader's analysis of the density", "program": "our DFT code", "known_error": "In our tests on over 100 crystals, our DFT code's and VASP's mean charges of an element differed by 0.01 e in the median, and by about 0.3 e at most, in perchlorates, where our DFT code's match a calculation with all the electrons."}, "notes": ["A Bader charge is not an oxidation state: in a salt it's usually smaller, and in an alloy it also counts how the atoms share the space.", "Our own script averages the atoms' charges, and gives any maximum of the density on a bond between two like atoms of a non-metal or metalloid to those atoms.", "The values leave out spin–orbit coupling.", "The remaining notes are on the crystal's structure and ground state.", "Without spin–orbit coupling, the gap in r²SCAN+rVV10 of a halide of Tl or Pb is typically about 10% too narrow.", "With spin–orbit coupling a gap in r²SCAN+rVV10 is usually too narrow, so it needn't be nearer the real one than the gap without."], "values": {"mean_charges_e": {"Tl": 0.79, "Be": 1.72, "Cl": -0.84}, "mean_basin_volumes_Å3": {"Tl": 30.1, "Be": 1.8, "Cl": 29.4}}, "structure": {"cell": {"a": 10.615, "b": 8.752, "c": 5.171, "beta": 91.94}, "sites": [["Tl", "4i", 0.1729, 0, 0.7498], ["Be", "4g", 0, 0.3441, 0], ["Cl", "4i", 0.3979, 0, 0.2103], ["Cl", "8j", 0.113, 0.2191, 0.2271]], "relaxed_in": "r²SCAN+rVV10", "starting_structure": "a calculated one from the Open Quantum Materials Database"}, "ground_state": {"method": "r²SCAN+rVV10", "program": "our DFT code", "energy_above_hull_meV_per_atom": 0, "magnetic_order": "none"}, "run_times": {"this_property": ["Our DFT code, r²SCAN+rVV10 single point with Bader charges (10 atoms, 180 k-points): 6 s on 16 vCPUs (Intel Xeon)."]}}